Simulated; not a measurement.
{"formula": "FrCo3O6", "space_group": "C2/m", "property": "refractive index and optical absorption", "method": {"name": "r²SCAN+U by independent particles, moved to HSE06's gap, without excitons, local fields, phonons or spin–orbit coupling", "program": "dft", "known_error": "We have no test on magnets, and in our tests on 54 other crystals with direct gaps over 1.2 eV, it missed the refractive index measured below the gap by 3% on average."}, "notes": ["In a magnet one shift for all transitions is crude, and those within an ion's own shell, which colour many such crystals, are missing.", "The onsets share the error of HSE06's gap. In our tests on 44 magnetic insulators of 3d metals, HSE06 missed the measured gap, mostly an edge of absorption, by 0.7 eV on average, and was usually too wide.", "The remaining notes are on the crystal's structure and ground state.", "Nearly all the compounds of Fr from which the hull is built are copies of like elements' compounds, so a missing competing phase is likelier than usual.", "In our tests on oxides, the gap in r²SCAN with a U missed measured ones by 0.5 eV on average, and was about as often too wide as too narrow.", "r²SCAN+U can choose the wrong magnetic order, or give one to a crystal that really has none."], "structure": {"cell": {"a": 4.877, "b": 8.432, "c": 7.429, "beta": 104.34}, "sites": [["Fr", "2a", 0, 0, 0], ["Co", "2d", 0, 0.5, 0.5], ["Co", "4h", 0, 0.1667, 0.5], ["O", "4i", 0.2143, 0, 0.6331], ["O", "8j", 0.2176, 0.3311, 0.6322]], "relaxed_in": "r²SCAN+U (U = 2.3 eV on Co)", "starting_structure": "a guess, made by putting other elements into another crystal's structure, with its cell estimated from like compounds, by learned potentials and a fit to DFT's volumes"}, "values": {"refractive_index_at_long_wavelengths": 2.31, "electronic_permittivity": 5.32, "refractive_index_at_589_nm": 2.54, "refractive_index_at_589_nm_by_polarisation": {"perpendicular to the ab plane": 2.14, "along a": 2.69, "along b": 2.73}, "birefringence_at_long_wavelengths": 0.422, "birefringence_at_589_nm": 0.586, "abbe_number": null, "onset_of_direct_absorption_at_1_per_μm_eV": 2.73, "onset_above_band_gap_eV": 0.08, "onset_of_direct_absorption_at_10_per_μm_eV": 2.86, "direct_absorption_at_589_nm_per_μm": 0, "efficiency_of_an_ideal_solar_cell_0.5_μm_thick_by_direct_absorption_percent": 8.2}, "ground_state": {"method": "r²SCAN+U", "program": "dft", "energy_above_hull_meV_per_atom": 0, "magnetic_order": "antiferromagnetic"}, "notes_on_the_results": {"notes": ["Every transition is moved up by 0.95 eV, which makes the least direct gap 2.69 eV, as in HSE06. The band gap in HSE06 is 2.65 eV, and without phonons nothing is absorbed between the two.", "The transition across r²SCAN+U's least direct gap is forbidden or nearly so: its Kane energy 2|p|²/m is under 0.01 eV. The first transition at that point whose mean Kane energy is 1 eV or more lies 1.59 eV higher.", "Some polarisation reaches 1 per μm at 2.72 eV, and at 2.90 eV all of them do, a spread of 0.17 eV. The first polarisation lies along b and the last at 6° from c, 90° apart.", "Up to 10 eV, the mean ε₂, smoothed by 0.1 eV, has peaks of 4.1 at 3.0 eV, 6.2 at 3.7 eV and 6.5 at 5.6 eV.", "The mean index rises by 0.2942 from 656 to 486 nm, for an Abbe number of 5.2, which doesn't count, since the crystal absorbs at or near those wavelengths.", "Sunlight (AM1.5G) offers 4.5 mA/cm² above the band gap of 2.65 eV, of which a film 500 nm thick on a mirror, with no reflection at its front, absorbs 3.8. With only the radiative loss of a perfect absorber with that gap, a film's efficiency would be 8.2%."]}, "run_times": {"this_property": ["HSE06 single point with band energies (20 atoms, 18 k-points, bands at 7 k-points, spin-polarised): 50 s on 32 vCPUs (AMD EPYC).", "r²SCAN+U single point with independent-particle optics, 2 runs (20 atoms, 160 k-points, spin-polarised): 41 s (1 k-point for the optics, 60 empty bands) and 16 min (93 empty bands, k·p interpolation between the k-points) on 16 vCPUs (AMD EPYC).", "Together these used 4.8 vCPU-hours."]}}